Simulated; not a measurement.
{"material": "MnSb on 6H-SiC(000-1)", "family": "contacts to silicon carbide", "design": {"semiconductor": "6H-SiC", "face": "(000-1)", "contact": "MnSb"}, "method": "Our DFT code. The contact is strained by up to 7% to fit the semiconductor's face, in up to eight orientations. For each, the learned potential PET-MAD searches where the two crystals end and how their outer atoms lie. Cells are ranked by its interface energy plus its energy for straining 1 nm of the contact. The lowest four, of those within 0.4 J/m² of the lowest, are relaxed in r²SCAN with PAW at 480 eV. Each alternates semiconductor and contact, with no vacuum and two interfaces, which are searched separately. Unless the face is polar, its barrier is the mean of the two. The electrostatic potential in the semiconductor's middle places the bulk's HSE06 band edges against r²SCAN's Fermi level, and the result is the mean over the cells. A cell's k-mesh is shifted to leave out the zone's centre and its other high-symmetry points, so that r²SCAN's narrow gap holds the Fermi level back less. VASP supplied the edges' small steps from the k-mesh to the true extrema, and the valence edge's rise by spin–orbit coupling.", "check_against_measurements": {"summary": "This method failed its comparison with measurements on such contacts. Against 8 published barriers of cleanly laid or reacted contacts on bare 6H-SiC, it was 0.39 eV off (root mean square), and 0.18 eV too high on average. Seven more, on oxygen-covered 3C-SiC, were 0.71 eV too low. Over all 15, the difference between two contacts was 0.51 eV off, which is worse than the 0.41 eV of predicting none, and had the right sign in only 12 of 23 pairs that differ by 0.2 eV or more. Most compounds, and interface energies, are unchecked. The calculated gaps are 0.11 to 0.14 eV under the measured ones in Hara's thesis (Kyoto University). So these values are this method's, and aren't known to be a real contact's.", "properties": {}}, "no_result": "1 of its 1 cells gave no result, as their electrons didn't reach self-consistency, their distances or energies were impossible, or their runs were lost.", "run_times": ["structure search with the learned potential PET-MAD (166 atoms): 672 s on 16 vCPUs (AMD EPYC)."]}